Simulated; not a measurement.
{"property": "capture of carriers at a defect's level", "host": "α-quartz SiO₂", "formula": "SiO2", "space_group": "P3_221", "defect": "Sn on a site of Si next to an interstitial H", "symbol": "Sn_Si–H_i", "level": "(+1/0)", "series": ["Capture at the levels of Sn_Si–H_i in α-quartz SiO₂", "Capture at the (+1/0) level of Sn_Si in α-quartz SiO₂, alone and with a neighbouring defect", "Capture at the (+1/0) level of H_i in α-quartz SiO₂, alone and with a neighbouring defect"], "method": "Every value is calculated by DFT, and not measured, in our plane-wave PAW DFT code. Each is under its method's name: the screened hybrid HSE06; DD-r²SCAN, which is r²SCAN with a share of 1/ε∞ = 0.417 of unscreened exact exchange; the middle-range hybrid HISS; or plain r²SCAN, whose gap is too narrow. The cell has 144 sites, on r²SCAN's lattice, with one mean-value k-point and smooth cutoffs centred on 510 eV (HSE06 and HISS) and 540 eV (DD-r²SCAN and r²SCAN). Each charge's start came from a search of many sites, shapes and spins in r²SCAN and HSE06, on an earlier build. HSE06 relaxed those starts. To find two states that a downhill path joins, one charge's structure is then given the other charge and relaxed. Each method relaxed both states at those spins, and followed each along the line through the minima, with closed shells kept unpolarised. Lower electronic states were searched for at both minima's structures, and not at the other points. The points take a looser SCF tolerance than the default, which moved a test's energy by under 0.2 meV. Where the carrier leaves its orbital on the defect, the difference of the two curves is extended as a straight line. Levels have Kumagai and Oba's correction (Phys. Rev. B 89, 195205), and count from that method's own band edges. The ions beyond the cell are added, as a second vibration that a point charge displaces, to the relaxation energies, Huang–Rhys factors, light, barriers and cross-sections. Cross-sections follow Alkauskas, Yan and Van de Walle (Phys. Rev. B 90, 075202), on each method's anharmonic curves. All take HSE06's electron–phonon coupling with the bands within 26 meV of the edge, uncorrected for the cell's charge, and a point charge's Sommerfeld factor at HSE06's harmonic mean mass. That analysis is by our own code. There is no spin–orbit coupling, dispersion term, vibrational entropy or narrowing of the gap by vibrations.", "lab_check": {"result": "This kind missed most of the marks that were set before it was compared with measurements. Only its levels passed. The figures are HSE06's, mostly for Si, Ge and GaN, and no gate oxide or silicon nitride was checked.", "levels": "Passed in HSE06 and DD-r²SCAN, and missed in the other two. 55 of 57 were found, and missed by 0.13 eV on average (10% of the gap), and by up to 0.67. DD-r²SCAN's missed by 0.13, HISS's by 0.18 and r²SCAN's by 0.28. Differences within a host missed by 0.14 eV, which is 90% of their mean size, though those over 0.2 eV had the right sign in 93% of pairs. The only three in oxides (Ga₂O₃ and ZnO) were all about 0.4 eV too shallow (34 to 71% of their depth). HSE06's gaps of GaN and AlN are 8% too narrow, and the other hybrids' 5 to 16% too wide. Oxides' gaps may be further off.", "relaxation_energies": "Missed. 20 were too large by 0.17 eV on average (53% of the measured mean), as an offset and not a factor, and the other hybrids' were larger still. In GaN about 0.07 eV of that comes from how the measured ones are defined. Changes within a host were good to 28%, and those over 0.1 eV had the right sign in 96% of pairs. Ten phonon energies were 37% too low, largely as they leave out the ions beyond the cell.", "light": "Missed. All 16 energies were too low, by 0.45 eV on average (17%; DD-r²SCAN's missed by 12% and HISS's by 11%) and by up to 1.3 in ZnO, though changes over 0.2 eV within a host all had the right sign. Ten widths in GaN were within 11% on average, but their order was unreliable.", "cross_sections": "Missed badly. 30 of 44 got a value. The 16 that release under three times their relaxation energy were off by a median factor of 10, and by up to 10⁵. The other 14 were off by a median factor of about 6,000, and by up to 10¹⁰ or more, nearly all too low, as were all 7 at attractive centres.", "barriers": "Missed. The cross-sections' own had a value for only 11, which missed by 0.02 eV on average, or as much as their size. Of the 16 classical barriers on the curves, 8 were under 0.1 eV, and the rest were 0.12 to 2.3 eV. So a high barrier or a small cross-section here doesn't show that the real capture is slow."}, "known_error": "A random sample, of 69 levels of 25 defects, was repeated in HSE06 in a cell about twice as large, at one k-point. In gaps over 2 eV the levels moved by 0.3% of the gap on average, the relaxation energies by 1.5% of their mean and the barriers by 5% of theirs. In narrower gaps those were 1.3%, 7% and 27%, the last mostly in a few cases. Cross-sections typically moved under twofold, but at worst by over 10⁵ (in Ge). By the later, fuller set of those repeats, about one in nine distances between the minima, and one in seven Huang–Rhys factors, moved by 10% or more. Searching 26 crossings in all coordinates changed their barriers by about 20% of their mean, and lowered 5 by over 0.1 eV. In a small cell, VASP's HSE06 repeated 172 sums of the two relaxation energies to 0.3% of their mean in the wider gaps, and to 0.5% in the narrower. In one more it ended in another electronic state, and was 55% higher. A barrier that rests on an extended curve is rough. Searching 61 defects again, with three times the random moves, found a lower state at 7 of their 183 stable charges (4%).", "definitions": "Q is the mass-weighted distance along the straight line from the higher charge's minimum (x = 0) to the lower's (x = 1). A charge's relaxation energy is its energy at the other's structure above its own minimum. Its phonon energy is from the cell's curvature along Q about that minimum, and its Huang–Rhys factor counts the phonons in its relaxation. A barrier on the curves is the least classical energy at which the two states meet, with the carrier at its band's edge. Tunnelling or a crossing off the line can make a real activation energy far lower, and a repulsive centre's field adds to it. Marcus's is (released − λ)²/4λ, for the mean relaxation energy λ, where the two are within twofold. A capture is inverted if it releases more than the final charge's relaxation energy. Light's energies are vertical ones, between the level and that band's edge. They're given where they lie in the gap and both charges keep the carrier on the defect, and don't show that it glows. A width is at half height, for a Gaussian. It takes one vibration along the line for all those in the cell, and so is narrower than they would give wherever soft and stiff ones both take part. A cross-section is for direct capture by many phonons alone, into one final structure, and is the coefficient over √(3kT/m), with the density-of-states mass. It leaves out capture through excited or hydrogen-like states, other vibrations, Auger capture and light, so a real one can be far larger. The carrier is taken to be in its band, though many oxides trap holes by themselves. A host's atom between the sites, with an empty site beside it, has sometimes just swung aside by about 1 Å, with its bonds whole. A small v is a vacancy.", "notes_with_values_in_HSE06_unless_they_name_another_method": ["Some of these results are doubtful; see the notes after them."], "band_gap_eV": {"HSE06": 7.82, "DD-r²SCAN": 10.58, "HISS": 8.97, "r²SCAN": 6.61}, "level_above_valence_band_eV": {"HSE06": 4.29, "DD-r²SCAN": 5.98, "HISS": 5.11, "r²SCAN": 3.32}, "distance_between_the_minima_u½Å": {"HSE06": 8.11, "DD-r²SCAN": 8.21, "HISS": 8.44, "r²SCAN": 7.7}, "longest_move_of_an_atom_Å": {"HSE06": 0.59, "DD-r²SCAN": 0.72, "HISS": 0.62, "r²SCAN": 0.56}, "part_of_each_relaxation_energy_from_ions_beyond_the_cell_eV": 0.33, "states": [{"charge": 1, "net_spin_μB": 0, "structure_in_HSE06": "One H lies between the sites, with 1 O at 0.99 Å. Those two atoms are 2.61 Å apart.", "relaxation_energy_eV": {"HSE06": 2.11, "DD-r²SCAN": 2.38, "HISS": 2.37, "r²SCAN": 1.95}, "phonon_energy_meV": {"HSE06": 20, "DD-r²SCAN": 22, "HISS": 22, "r²SCAN": 20}, "Huang_Rhys_factor": {"HSE06": 91.0, "DD-r²SCAN": 94.0, "HISS": 97.0, "r²SCAN": 85.0}}, {"charge": 0, "net_spin_μB": 1, "structure_in_HSE06": "One Sn lies 0.84 Å from a 4-fold site of Si, with 4 O at 1.94 to 2.50 Å. One H lies between the sites, with 1 O at 0.97 Å. Those two atoms are 2.73 Å apart.", "relaxation_energy_eV": {"HSE06": 1.87, "DD-r²SCAN": 2.23, "HISS": 2.13, "r²SCAN": 1.81}, "phonon_energy_meV": {"HSE06": 24, "DD-r²SCAN": 26, "HISS": 25, "r²SCAN": 24}, "Huang_Rhys_factor": {"HSE06": 67.0, "DD-r²SCAN": 75.0, "HISS": 74.0, "r²SCAN": 65.0}}], "electron_capture": {"reaction": "Sn_Si–H_i(+1) + e⁻ → Sn_Si–H_i(0)", "centre": "attractive", "energy_released_eV": {"HSE06": 3.53, "DD-r²SCAN": 4.6, "HISS": 3.87, "r²SCAN": 3.28}, "barrier_on_the_curves_eV": {"HSE06": "not found, as the level stops moving", "DD-r²SCAN": "not found, as the level stops moving", "HISS": "not found, as the level stops moving", "r²SCAN": "not found, as the level stops moving"}, "Marcus's_barrier_eV": {"HSE06": 0.3, "DD-r²SCAN": 0.58, "HISS": 0.29, "r²SCAN": 0.26}, "emitted_light_eV": {"HSE06": 1.66, "DD-r²SCAN": 2.38, "HISS": 1.74, "r²SCAN": 1.48}, "absorbed_light_that_frees_the_carrier_eV": {"HSE06": 5.64, "DD-r²SCAN": 6.98, "HISS": 6.24, "r²SCAN": 5.24}, "no_cross_section": "The curves give none."}, "hole_capture": {"reaction": "Sn_Si–H_i(0) + h⁺ → Sn_Si–H_i(+1)", "centre": "neutral", "energy_released_eV": {"HSE06": 4.29, "DD-r²SCAN": 5.98, "HISS": 5.11, "r²SCAN": 3.32}, "barrier_on_the_curves_eV": {"DD-r²SCAN": "over 2.5"}, "Marcus's_barrier_eV": {"HSE06": 0.67, "DD-r²SCAN": 1.47, "HISS": 0.91, "r²SCAN": 0.28}, "emitted_light_eV": {"HSE06": 2.18, "DD-r²SCAN": 3.6, "HISS": 2.74, "r²SCAN": 1.37}, "its_width_at_0_K_eV": {"HSE06": 0.58, "DD-r²SCAN": 0.6, "HISS": 0.6, "r²SCAN": 0.57}, "absorbed_light_that_frees_the_carrier_eV": {"HSE06": 6.16, "DD-r²SCAN": 8.2, "HISS": 7.23, "r²SCAN": 5.13}, "doubts_on_the_cross_section": "With the coupling at Sn_Si–H_i(0) instead, HSE06 gives under 1e-24 cm².", "direct_multiphonon_cross_section_at_300_K_cm²": {"HSE06": 1.1e-23, "HISS": "under 1e-24", "r²SCAN": 2.5e-19}, "in_HSE06": {"coupling_eV_per_u½Å": 0.0026, "coupling_taken_at": "Sn_Si–H_i(+1)", "Sommerfeld_factor_at_300_K": 1.0, "coefficient_at_300_K_cm³_per_s": 6.3e-17, "cross_section_cm²": {"150 K": 2.9e-24, "450 K": 5.2e-23}, "its_activation_energy_near_300_K_eV": 0.08}}, "agreement_between_methods": {"the_level_lies": {"in the gap's upper half": "HSE06, DD-r²SCAN, HISS and r²SCAN"}, "the_electron's_capture_is": {"inverted": "HSE06, DD-r²SCAN, HISS and r²SCAN"}, "the_hole's_capture_is": {"inverted": "HSE06, DD-r²SCAN, HISS and r²SCAN"}, "range_of_λ_among_the_hybrids_as_percent_of_its_mean": 14}, "atoms_in_HSE06": {"orbital_that_takes_the_carrier": "By Löwdin's projections at x = 0.4 and one k-point, which can make like atoms differ, it has 53% on Sn1 (mostly s), 12% on O4 (mostly p), 10% on O3 (mostly p) and 9% on O2 (mostly p), and 1% on the half of the atoms that is furthest from the defect.", "bonds_and_near_distances_that_change_most_Å_from_+1_to_0": ["O1–Sn1 2.076 → 2.499", "O4–Sn1 1.888 → 2.005", "Si1–O1 1.714 → 1.636", "O3–Sn1 1.878 → 1.956", "O2–Sn1 1.873 → 1.942", "Si2–O2 1.622 → 1.588"], "columns": "atom | place at x = 0, in Å from the defect's middle | move to x = 1, in Å | moments at x = 0 and 1, in μB | Bader charges likewise", "nearest_atoms": ["Sn1 | 0.65 0.98 -0.57 | 0.34 0.34 -0.34 | 0.00 0.49 | 2.60 2.00", "H1 | -0.65 -0.98 0.57 | 0.06 0.33 -0.45 | 0.00 0.00 | 0.67 0.65", "O1 | -0.65 0.00 0.72 | 0.07 0.16 -0.06 | 0.00 0.00 | -1.43 -1.46", "O2 | 2.24 1.34 0.34 | -0.29 0.10 0.43 | 0.00 0.11 | -1.45 -1.49", "O3 | -0.27 2.57 -0.97 | -0.26 -0.01 0.09 | 0.00 0.11 | -1.45 -1.48", "O4 | 0.51 -0.37 -1.89 | -0.07 -0.09 0.24 | 0.00 0.13 | -1.45 -1.48", "O5 | -0.58 -2.91 0.32 | 0.02 -0.19 -0.05 | 0.00 0.00 | -1.67 -1.68", "Si1 | -2.12 0.56 1.40 | 0.12 0.00 -0.05 | 0.00 0.00 | 3.34 3.35", "Si2 | 3.14 0.61 1.48 | -0.11 -0.01 0.10 | 0.00 0.01 | 3.34 3.34"]}, "curves_in_HSE06": {"columns": "x | Q in u½Å | the cell's energy in eV above its own minimum, of Sn_Si–H_i(+1) | of Sn_Si–H_i(0). Brackets mark a point that the curve leaves out, as one charge's electrons are changing their state there or before it, and a dash one that wasn't obtained.", "points": ["-0.70 | -5.66 | 2.625 | 3.689", "-0.54 | -4.37 | 1.427 | 2.637", "-0.38 | -3.07 | 0.629 | 1.987", "-0.25 | -1.99 | 0.238 | 1.703", "0.00 | 0.00 | 0.000 | 1.535", "0.20 | 1.62 | 0.104 | 1.401", "0.40 | 3.24 | 0.344 | 1.049", "0.60 | 4.87 | 0.677 | 0.573", "0.80 | 6.49 | 1.131 | 0.166", "1.00 | 8.11 | 1.780 | 0.000", "1.19 | 9.65 | 2.633 | 0.173", "1.35 | 10.96 | 3.553 | 0.604", "1.53 | 12.44 | 4.786 | 1.386", "1.74 | 14.09 | 6.346 | 2.563"]}, "host_crystal": {"primitive_cell_Å": ["4.9192 0.0000 0.0000", "-2.4596 4.2602 0.0000", "0.0000 0.0000 5.4160"], "supercell_matrix": [[-2, 1, 0], [-2, -3, 0], [2, 1, 2]], "nearest_image_Å": 13, "means_over_directions_in_r²SCAN": {"optical_permittivity": 2.4, "static_permittivity": 4.5, "mean_longitudinal_optical_phonon_meV": 124}, "masses_of_one_band_and_valley_in_HSE06": {"electron": {"density_of_states": 0.49, "harmonic_mean": 0.49}, "hole": {"density_of_states": 4.2, "harmonic_mean": 3.0}}}, "notes_on_the_results": {"notes_with_values_in_HSE06_unless_they_name_another_method": ["In HSE06, DD-r²SCAN, HISS and r²SCAN the level stops moving along the line before it reaches the conduction band. An excited state, which an extended curve may follow, or other motions could still take it there, so this doesn't show that electrons are captured slowly.", "In DD-r²SCAN an atom ended over 0.25 Å from its start, so the values are for another structure than HSE06's.", "In DD-r²SCAN and HISS an atom moves by over 0.6 Å, so one straight vibration describes the change only roughly.", "A level that involves a strongly relaxed state can depend on the cell. "]}, "run_times": ["HSE06 relaxation and search for lower electronic states in our DFT code, 3 runs (145 atoms): 18 to 21 s each on one H100.", "HSE06 in our DFT code: both charges' relaxations, the points of both curves, and the searches for lower electronic states (145 atoms): 211 s on one H100.", "HSE06 relaxation of the perfect supercell, and band edges in the primitive cell, in our DFT code (144 atoms): 15 s on one H200.", "HSE06 electron–phonon couplings with the band edges in our DFT code (145 atoms): 113 s on one H100.", "DD-r²SCAN in our DFT code: both charges' relaxations, the points of both curves, and the searches for lower electronic states (145 atoms): 198 s on one H100.", "DD-r²SCAN relaxation of the perfect supercell, and band edges in the primitive cell, in our DFT code (144 atoms): 14 s on one H200.", "HISS in our DFT code: both charges' relaxations, the points of both curves, and the searches for lower electronic states (145 atoms): 211 s on one H100.", "HISS relaxation of the perfect supercell, and band edges in the primitive cell, in our DFT code (144 atoms): 24 s on one H200.", "r²SCAN in our DFT code: both charges' relaxations, the points of both curves, and the searches for lower electronic states (145 atoms): 534 s on 32 vCPUs (AMD EPYC 9755).", "r²SCAN relaxation of the perfect supercell, and band edges in the primitive cell, in our DFT code (144 atoms): 10 s on 32 vCPUs (AMD EPYC)."]}